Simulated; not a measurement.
{"formula": "PrP", "space_group": "Fm-3m", "property": "optical response and colour of a metal", "method": {"name": "r²SCAN+rVV10", "program": "our DFT code", "known_error": "In our tests on 21 metals, its reflectance near 633 nm missed the measured one by 4 percentage points in the median, but by 19 to 28 in copper, TiN and AuAl₂, and in an earlier test by 38 in VN."}, "notes": ["The spectrum is that of independent particles, without local fields or spin–orbit coupling. The free electrons' damping isn't calculated, but taken as 0.1 eV. The transitions between bands are smeared by 0.1 eV, and their lifetimes, which would smooth peaks and dips, are left out.", "A reflectance is a flat surface's at normal incidence, and the colour is that of its mirror reflection in daylight. They and ε are means over polarisations. The film is free-standing and has that mean ε, and the sunlight is AM1.5G. The sphere is far smaller than the wavelength, and a value for a range is a mean over photon energy. The dip is the lowest clear local minimum from 390 to 750 nm, and its place is only rough.", "The 4f electrons of Pr are held in the core, so every transition from or to them is missing.", "The lowest plasmon is taken as the first energy at which ε₁ rises through zero with an ε₂ under 2, or under 5 if that zero is sharp. The strongest peak of energy loss can lie far higher. Over 8 eV ε₁ often grazes zero, so the plasmon can be many eV wide, and another zero could have counted. Its energy hasn't been tested against measurement.", "The remaining notes are on the crystal's structure and ground state.", "Pr is calculated as trivalent, with its 4f electrons held in the core, so their moment and levels are left out. Its PAW file is pslibrary's, regenerated with an added f projector that was set by agreement with VASP."], "values": {"unscreened_plasma_energy_of_free_electrons_eV": 1.79, "lowest_plasmon_eV": 10.65, "interband_onset_eV": null, "reflectance_percent": {"450 nm": 33, "550 nm": 32, "633 nm": 34, "650 nm": 34}, "permittivity_at_633_nm": {"ε1": 6.7, "ε2": 8.8}, "dip_in_reflectance": {"wavelength_nm": 530, "reflectance_percent": 32}, "interband_ε2": {"0.5 eV": 8.5, "0.75 eV": 13, "1 eV": 12, "1.25 eV": 11, "1.5 eV": 11, "2 eV": 8.6, "3 eV": 8.6, "5 eV": 8.6}, "colour_CIELAB": {"L*": 64, "a*": 2, "b*": -1, "C*": 2}, "sunlight_absorbed_by_an_opaque_piece_percent": 64, "daylight_through_a_10_nm_film_percent": 45, "absorption_of_a_small_sphere_in_water_um2_per_um3": {"400 to 700 nm": 12, "700 to 1350 nm": 6.0}, "mean_interband_ε2_from_800_to_2500_nm": 12}, "structure": {"cell": {"a": 5.943}, "sites": [["Pr", "4a", 0, 0, 0], ["P", "4b", 0.5, 0.5, 0.5]], "relaxed_in": "r²SCAN+rVV10", "starting_structure": "a measured one from the Crystallography Open Database"}, "ground_state": {"method": "r²SCAN+rVV10", "program": "our DFT code", "energy_above_hull_meV_per_atom": 0, "magnetic_order_without_4f_moments": "none"}, "notes_on_the_results": {"notes": ["The mean ε₁ first rises through zero at 0.36 eV, but with an ε₂ of 9.6 that is too damped to count as a plasmon. The lowest zero that is sharp, or has little loss, is the plasmon at 10.65 eV.", "Up to 8 eV, the mean ε₂ of the transitions between bands has local peaks of 13 at 0.8 eV and 9.7 at 4.0 eV. It is already over 1 at 0.3 eV, the lowest energy that is looked at, so no onset is given. A clear window, in which it stays under 1 just above the plasmon, is looked for only where the plasmon lies under 5 eV.", "The absorption of a small sphere of it in water has no strong, clear peak between 0.5 and 5 eV, but rises to 43 μm² per μm³ by 5 eV. The sphere's plasmon needs ε₁ near −3.5 and a small ε₂."]}, "run_times": {"this_property": ["Our DFT code, r²SCAN+rVV10 single point with independent-particle optics (2 atoms, 10×10×10 k-mesh, 21 empty bands): 9 s on 4 vCPUs (AMD EPYC)."]}}